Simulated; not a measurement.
{"formula": "Cr2O(PO4)2", "space_group": "Pnma", "property": "relaxed structure and formation energy", "method": {"name": "r²SCAN+U (U = 1 eV on Cr)", "program": "dft", "known_error": "On oxides and halides with a U in our tests, it missed measured formation enthalpies by 0.03 eV per atom and volumes by 1% on average. Its competing phases and elements may have used any of our builds. Put on one zero, their energies agreed within 0.13 meV per atom in nine of ten, but about one magnetic run in fifty ended in another state."}, "notes": ["A learned potential took the relaxation's first steps, and DFT finished it. No distortion of lower symmetry was looked for, except any that an order of spins or orbitals brings, so the crystal may be unstable against one.", "The hull is built from a list of measured and predicted phases of these elements, in the same method. Most of those were relaxed by a learned potential and then loosely by DFT, which in a few left the potential's cell as it was.", "The energies of the metals with a U, and of O₂, F₂ and Cl₂, each have a shift that is fitted to measured formation enthalpies.", "A label such as Cr1 counts that element's sites, in the structure's order.", "The formation energy is relative to Cr's fitted energy, black P (measured enthalpies usually start from red P or else from white P, which lies higher) and O₂'s fitted energy.", "r²SCAN+U can choose the wrong magnetic order, or give one to a crystal that really has none."], "caution": "Some of these results are doubtful; see the notes after them.", "values": {"formation_energy_eV_per_atom": -2.186, "energy_above_hull_meV_per_atom": 94, "band_gap_eV": 0.0, "states_at_fermi_level_per_eV_per_atom": 0.14, "unenhanced_sommerfeld_coefficient_mJ_per_K2_per_mol_of_atoms": 0.34, "density_g_per_cm3": 3.2, "volume_Å3_per_atom": 12.37, "magnetic_order": "ferromagnetic", "kind_of_order_is_decided_in_this_method": true, "net_moment_μB_per_formula_unit": 4.0, "dimensions_of_bonding": 3, "is_polar": false, "nearest_neighbours_Å": {"P–O": 1.5, "Cr–O": 1.82}, "neighbours": {"Cr1": "6 O (2 at 1.89 and 4 at 2.00 Å) [CrO₆ octahedron, angles 76 to 104°]", "Cr2": "6 O at 1.82 to 1.99 Å [CrO₆ octahedron, angles 74 to 99°]", "P1 and P2": "4 O at 1.50 to 1.57 Å", "O1, O3, O4, O6 and O7": "1 P at 1.50 to 1.55 Å and 1 Cr at 1.85 to 1.99 Å (P–O–Cr 92 to 175°)", "O2": "3 Cr (1 at 1.82 and 2 at 2.00 Å)", "O5": "1 P at 1.57 Å and 2 Cr at 2.00 Å"}, "shortest_distances_of_other_pairs_Å": {"Cr–Cr": 3.12}, "lowest_mixture_of_other_formulas": [{"formula": "CrPO4", "space_group": "Imma", "share_of_atoms": 0.923, "formation_energy_eV_per_atom": -2.47, "structure_is_from": "the Materials Project"}, {"formula": "O2", "share_of_atoms": 0.077}], "energy_above_that_mixture_meV_per_atom": 94}, "structure": {"cell": {"a": 13.508, "b": 6.237, "c": 7.633}, "sites": [["Cr", "4a", 0, 0, 0], ["Cr", "4c", 0.1175, 0.25, 0.3457], ["P", "4c", 0.3038, 0.25, 0.409], ["P", "4c", 0.4392, 0.25, 0.8462], ["O", "4c", 0.0158, 0.25, 0.5073], ["O", "4c", 0.0449, 0.25, 0.1447], ["O", "4c", 0.217, 0.25, 0.5385], ["O", "4c", 0.2445, 0.25, 0.2345], ["O", "4c", 0.4934, 0.25, 0.6641], ["O", "8d", 0.1247, 0.5525, 0.3525], ["O", "8d", 0.1313, 0.5492, 0.9242]], "relaxed_in": "r²SCAN+U (U = 1 eV on Cr)", "before_relaxation": {"source": "a calculated one from the Materials Project", "space_group": "Pnma", "cell": {"a": 13.778, "b": 6.355, "c": 7.756}, "sites": [["Cr", "4a", 0, 0, 0], ["Cr", "4c", 0.1183, 0.25, 0.3487], ["P", "4c", 0.3078, 0.25, 0.3934], ["P", "4c", 0.4379, 0.25, 0.8476], ["O", "4c", 0.0189, 0.25, 0.5155], ["O", "4c", 0.0483, 0.25, 0.1453], ["O", "4c", 0.225, 0.25, 0.5302], ["O", "4c", 0.2441, 0.25, 0.2262], ["O", "4c", 0.486, 0.25, 0.6618], ["O", "8d", 0.1248, 0.5541, 0.3609], ["O", "8d", 0.129, 0.5504, 0.9052]]}}, "notes_on_the_results": {"notes": ["The states at the Fermi level are averaged over about 0.1 eV. Its bands overlap so little that this average may be what gives it most of them, so they and the Sommerfeld coefficient are only rough.", "Through its 6 O, Cr1 shares edges with 2 Cr, and corners with 2 Cr (Cr–O–Cr 129°) and 4 P. Through its 6 O, Cr2 shares an edge with 1 P, and corners with 2 Cr (Cr–O–Cr 129°) and 3 P. Through its 4 O, P1 shares an edge with 1 Cr, and corners with 2 Cr. Through its 4 O, P2 shares corners with 5 Cr.", "No other structure of this formula was found to lie lower.", "Occupations of the d shells' natural orbitals, out of 1 for each spin, with U = 1 eV on Cr: Cr1, majority 0.98, 0.95, 0.77, 0.37, 0.31 and minority 0.27, 0.23, 0.12, 0.11, 0.06; Cr2, majority 0.96, 0.77, 0.55, 0.43, 0.35 and minority 0.32, 0.30, 0.17, 0.16, 0.14.", "The electrons with a U may settle in several states, and this is the lowest that a search found in this cell.", "Any gap is under 0.05 eV, as the valence and conduction bands touch or nearly do. They are at most 0.01 eV apart.", "The crystal comes out as a metal with its U, which suits insulators: a U favours moments, and an order of charges or orbitals that would open a gap can be missed."]}, "run_times": {"relaxation_and_ground_state": ["The learned potential PET-OMat, first guess at the structure, which DFT may not use (52 atoms): 13 s on 4 vCPUs (Intel Xeon).", "r²SCAN+U single point, 29 runs: from 10 s (52 atoms, 18 k-points, spin-polarised) to 2.7 min (52 atoms, 144 k-points, spin-polarised) on 16 vCPUs, summing to 22 min.", "r²SCAN+U single point, 6 runs (52 atoms, 8 k-points, spin-polarised, light settings): 19 to 28 s each on 4 vCPUs, summing to 2.5 min.", "r²SCAN+U search for the lowest filling of the orbitals, 2 runs (52 atoms, 4 k-points, spin-polarised, light settings): 66 s to 9.9 min each on 4 vCPUs (Intel Xeon).", "r²SCAN+U relaxation, 3 runs (52 atoms, spin-polarised): from 27 s (64 k-points, 2 steps) to 67 s (64 k-points, 7 steps) on 16 vCPUs (AMD EPYC), summing to 2.2 min.", "r²SCAN+U single point with band energies, 3 runs (52 atoms, 144 k-points, spin-polarised): from 98 s (bands at 34 k-points) to 2.7 min (bands at 105 k-points) on 16 vCPUs, summing to 6.0 min.", "Together these used 8.9 vCPU-hours."]}}